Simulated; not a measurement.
{"formula": "MnO2", "space_group": "I4/m", "property": "magnetic ordering temperature, exchange couplings and magnons", "method": {"name": "r²SCAN+U (U = 1.7 eV on Mn) fit to collinear orders' energies, with a classical Monte Carlo", "program": "The DFT code and UppASD 6.0.2", "known_error": "On oxides and fluorides with a U it was mostly too low, and came within a quarter of the measured ordering temperature for 7 of 9 in our first test but only 1 of 11 in a second, where it gave 0.1 to 2 times the measured one, and it was far too high for a ferromagnetic iodide."}, "notes": ["The couplings are from the energies of collinear orders, with the relaxed crystal held. 28 runs were made, in cells of up to 36 atoms. The k-meshes have 96 to 324 points.", "The magnons are from linear spin-wave theory without anisotropy.", "The Curie–Weiss temperature is much rougher than an ordering temperature, and can have the wrong sign where couplings compete.", "A coupling's neighbours are the number of such pairs that an atom of its first site has, on average.", "With the same couplings, quantum spins S would have mean-field and Curie–Weiss temperatures (S + 1)/S times as large as these classical ones.", "With a U the couplings and magnons may still be too strong. Classical spins order too low, which can hide that in the temperature.", "The remaining notes are on the crystal's structure and ground state.", "In our tests on oxides, the gap in r²SCAN with a U missed measured ones by 0.5 eV on average, and was about as often too wide as too narrow.", "r²SCAN+U can choose the wrong magnetic order, or give one to a crystal that really has none."], "caution": "The crystal's structure or ground state is in some doubt; see the notes after the results.", "values": {"neel_temperature_K": 101, "mean_field_temperature_K": 149, "curie_weiss_temperature_K": -20, "model_keeps_the_order": true, "magnon_bandwidth_meV": 33, "fastest_magnon_speed_km_per_s": 5.1, "mean_spins_with_what_they_induce_μB": {"Mn": 3.0}, "chief_couplings": [{"pair": "Mn–Mn", "distance_Å": 2.86, "neighbours": 2, "spins": "parallel", "J_meV": 4.14}, {"pair": "Mn–Mn", "distance_Å": 2.88, "neighbours": 2, "spins": "parallel", "J_meV": 4.18}, {"pair": "Mn–Mn", "distance_Å": 3.42, "neighbours": 4, "spins": "opposed", "J_meV": -5.71}, {"pair": "Mn–Mn", "distance_Å": 4.97, "neighbours": 2, "spins": "parallel", "J_meV": 1.33}, {"pair": "Mn–Mn", "distance_Å": 5.24, "neighbours": 2, "spins": "parallel", "J_meV": -0.25}, {"pair": "Mn–Mn", "distance_Å": 5.3, "neighbours": 4, "spins": "opposed", "J_meV": -0.35}, {"pair": "Mn–Mn", "distance_Å": 5.32, "neighbours": 2, "spins": "opposed", "J_meV": 0.29}, {"pair": "Mn–Mn", "distance_Å": 5.73, "neighbours": 2, "spins": "parallel", "J_meV": -1.08}, {"pair": "Mn–Mn", "distance_Å": 5.78, "neighbours": 4, "spins": "opposed", "J_meV": 0.23}, {"pair": "Mn–Mn", "distance_Å": 6.04, "neighbours": 4, "spins": "opposed", "J_meV": 0.22}]}, "measured": ["Measured on MnO2 (phase not stated): Curie-Weiss temperature -480 K.", "Measured: Néel temperature 24.5 K (α, bulk)."], "structure": {"cell": {"a": 9.717, "c": 2.863}, "sites": [["Mn", "8h", 0.1513, 0.3323, 0], ["O", "8h", 0.0426, 0.6624, 0], ["O", "8h", 0.2966, 0.6555, 0]], "relaxed_in": "r²SCAN+U (U = 1.7 eV on Mn)", "starting_structure": "a calculated one from the Materials Project"}, "ground_state": {"method": "r²SCAN+U", "program": "dft", "energy_above_hull_meV_per_atom": 8, "magnetic_order": "antiferromagnetic"}, "notes_on_the_results": {"notes": ["They are fitted to E = −Σ J e·e over pairs of unit vectors, so a positive J favours parallel spins. There are 17 couplings, out to 7.2 Å, which take in those of longer bonds. Of the couplings, 7 are too small to tell from none, and taken as none. The fit misses the energies by 0.08 meV per spin, where those energies span 35 meV per spin.", "All of one atom's couplings add up to: Mn +38.5 meV. In such a sum each counts as positive where it favours this order. In the model, parallel spins lie 22 meV per spin above this order, with the structure held.", "In the model this order is stable against every small turn, so no spiral, canting or other order lies lower.", "The remaining notes are on the crystal's structure and ground state.", "The crystal lies 8 meV per atom above another structure of this formula, a measured one (COD 1514234) in space group P4_2/mnm."]}, "run_times": {"this_property": ["r²SCAN+U single point, 28 runs (spin-polarised): from 13 s (24 atoms, 108 k-points) to 14 min (36 atoms, 96 k-points) on 4 vCPUs, summing to 1.8 h.", "UppASD, classical Heisenberg Monte Carlo temperature scan with the model's ground state and spin waves (4 spins and 56 couplings per cell, supercells of some thousands of spins): 20 s on 16 vCPUs (AMD EPYC).", "Together these used 7.4 vCPU-hours."]}}